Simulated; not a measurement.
{"material": "amorphous P₀.₈Y₀.₂O₂.₃ on GaN", "family": "amorphous insulators on GaN and silicon carbide", "design": {"channel": "GaN", "host": "P", "guest": "Y", "share": 0.2, "nitrogen": 0}, "what": "one cell of amorphous P₀.₈Y₀.₂O₂.₃", "formula": "Y7O78P27", "method": "Quenched from the melt with the learned potential PET-MAD, which also gave the vibrations, and relaxed with its cell in r²SCAN (our DFT code). The gap with vibrations is from one snapshot, so its difference from the gap at rest is noisy. A gap is at Γ. It passes over one filled level for every 20 anions, and up to as many empty ones that are spread over fewer than ten atoms. The optical permittivity is from r²SCAN in VASP.", "check_against_measurements": {"summary": "Barriers for holes were compared with 18 photoemission values from three groups, mostly of simple oxides on GaN. A change of insulator within one group's values was 0.63 eV off, against 1.03 eV for predicting no change, but among the metal oxides alone it was hardly better than predicting no change. Barriers for electrons failed the same check (1.6 eV off, no better than no change), and oxynitrides, the interface's own dipole and the other properties are unchecked.", "properties": {"barrier for holes": {"bar": "missed, with an error in a change of 0.63 eV, where 0.5 was allowed and predicting no change gives 1.03", "least_change_taken_as_resolved": "0.65 eV"}}, "failed": {"barrier for electrons": "an error in a change of 1.63 eV, against a bar of 0.50 and 1.60 for predicting no change"}}, "known_limit": "Against 12 measured cases on GaN and SiC, ten of this method's conduction edges were within about 0.8 eV, as often high as low. MgO's was about 3 eV too low, and that of an oxide of Al and Ti 1.5 eV too high. So a change in the barrier for electrons between insulators was no better than predicting none.", "caveats": ["By our own rule, a cell is partly crystallised if its cations' strongest Bragg peak is over half a perfect crystal's. Glassy ones have 0.15 to 0.4 of it, and some lie between.", "The hybrid's gaps of these glasses can miss those of real films by about 2 eV either way. Silica's is 9.9 eV against a measured 8.9 (Afanas'ev and Stesmans, 2000), and MgO's barriers on GaN are 2.3 eV for holes and 0.1 for electrons, against a measured 1.2 and 2.8 (Supardan and colleagues, 2019)."], "quench_ps": 15.0, "partly_crystallised": false, "density_g_cm3": 2.549, "optical_permittivity_zz": 2.232, "gap_ev": {"r2scan": 5.778, "hse06": 6.896, "dielectric_dependent_pbe0": 9.732, "dielectric_dependent_pbe0_with_vibrations": 9.39}, "cations": {"P": {"anions_around": 4.0, "median_bond_angstrom": 1.548}, "Y": {"anions_around": 6.571, "median_bond_angstrom": 2.307}}, "largest_force_left_ev_angstrom": 0.032, "structure_from_learned_potential": {"lattice_angstrom": [[12.183, 0.0, 0.0], [0.0, 12.183, 0.0], [0.0, 0.0, 12.183]], "sites_fractional": [["P", 0.0753, 0.1848, 0.4251], ["O", 0.9544, 0.585, 0.7386], ["O", 0.2208, 0.6449, 0.0286], ["O", 0.7387, 0.4261, 0.9176], ["O", 0.3416, 0.6092, 0.6035], ["P", 0.9359, 0.8498, 0.2178], ["P", 0.4598, 0.4995, 0.9911], ["O", 0.3644, 0.4011, 0.5631], ["O", 0.4213, 0.1585, 0.4819], ["O", 0.0178, 0.9479, 0.2156], ["O", 0.5769, 0.1133, 0.3556], ["P", 0.5232, 0.8315, 0.4252], ["O", 0.5681, 0.9143, 0.7184], ["O", 0.945, 0.4537, 0.5783], ["O", 0.8075, 0.3385, 0.3828], ["O", 0.2867, 0.188, 0.6356], ["O", 0.8455, 0.8876, 0.4413], ["O", 0.5377, 0.6391, 0.2564], ["O", 0.1698, 0.0735, 0.2072], ["P", 0.1304, 0.567, 0.0463], ["O", 0.3779, 0.0779, 0.2932], ["O", 0.4352, 0.2671, 0.308], ["P", 0.5796, 0.8961, 0.8511], ["P", 0.4467, 0.6452, 0.1798], ["O", 0.4305, 0.7334, 0.0969], ["O", 0.0186, 0.6104, 0.9987], ["O", 0.5464, 0.4052, 0.9933], ["O", 0.276, 0.0123, 0.5199], ["O", 0.1848, 0.494, 0.6768], ["O", 0.2259, 0.4809, 0.3185], ["P", 0.7037, 0.7097, 0.7577], ["Y", 0.985, 0.7576, 0.6914], ["O", 0.9016, 0.4442, 0.1254], ["O", 0.5361, 0.9171, 0.5261], ["O", 0.433, 0.0462, 0.6495], ["P", 0.9391, 0.4674, 0.7013], ["P", 0.4698, 0.9247, 0.6376], ["O", 0.6456, 0.7773, 0.8464], ["Y", 0.7336, 0.0158, 0.3448], ["O", 0.1524, 0.4527, 0.9932], ["O", 0.695, 0.2745, 0.0582], ["O", 0.6455, 0.9802, 0.9023], ["Y", 0.2731, 0.2212, 0.2273], ["P", 0.7111, 0.471, 0.7988], ["O", 0.1067, 0.5534, 0.1712], ["O", 0.9715, 0.9531, 0.7091], ["P", 0.815, 0.5223, 0.1532], ["P", 0.2321, 0.6067, 0.6864], ["P", 0.8433, 0.2205, 0.3662], ["Y", 0.352, 0.7363, 0.9314], ["O", 0.5231, 0.5363, 0.5543], ["P", 0.1478, 0.8909, 0.8684], ["O", 0.4047, 0.8068, 0.4104], ["O", 0.3279, 0.6398, 0.2417], ["Y", 0.2333, 0.8345, 0.4972], ["P", 0.4598, 0.1519, 0.3511], ["P", 0.3963, 0.5129, 0.5402], ["O", 0.1732, 0.9576, 0.7548], ["P", 0.1213, 0.9945, 0.2864], ["O", 0.5986, 0.8743, 0.3411], ["O", 0.7177, 0.5735, 0.5285], ["O", 0.2215, 0.3164, 0.8564], ["O", 0.0029, 0.3816, 0.762], ["O", 0.2811, 0.6385, 0.7953], ["O", 0.7307, 0.6009, 0.8192], ["O", 0.8913, 0.7569, 0.923], ["O", 0.1639, 0.7006, 0.6356], ["O", 0.4669, 0.8636, 0.8867], ["O", 0.2813, 0.2972, 0.0567], ["O", 0.6027, 0.4446, 0.7575], ["O", 0.0665, 0.0557, 0.3891], ["O", 0.0622, 0.2012, 0.5453], ["O", 0.6078, 0.6789, 0.6725], ["O", 0.0631, 0.1424, 0.7597], ["P", 0.0534, 0.0222, 0.7685], ["O", 0.0217, 0.4814, 0.3414], ["O", 0.4889, 0.5977, 0.9267], ["O", 0.9734, 0.7732, 0.1177], ["O", 0.0382, 0.8388, 0.5105], ["O", 0.4336, 0.5251, 0.114], ["O", 0.3543, 0.4477, 0.939], ["O", 0.2419, 0.8837, 0.9454], ["O", 0.8272, 0.633, 0.0749], ["O", 0.8154, 0.1396, 0.4575], ["O", 0.9061, 0.6903, 0.4939], ["O", 0.6953, 0.4836, 0.1073], ["O", 0.1255, 0.3484, 0.2063], ["O", 0.9779, 0.2354, 0.3589], ["O", 0.183, 0.2272, 0.3828], ["O", 0.0958, 0.7835, 0.8382], ["P", 0.9225, 0.6981, 0.0217], ["P", 0.2825, 0.5915, 0.3494], ["O", 0.7961, 0.7623, 0.7009], ["O", 0.8219, 0.8893, 0.2128], ["O", 0.9692, 0.7771, 0.3185], ["O", 0.8088, 0.4359, 0.7275], ["P", 0.1077, 0.4544, 0.2606], ["O", 0.3796, 0.8433, 0.6422], ["P", 0.9343, 0.8025, 0.4479], ["P", 0.3428, 0.105, 0.5665], ["Y", 0.8613, 0.5052, 0.4282], ["P", 0.6131, 0.6269, 0.5529], ["O", 0.183, 0.8988, 0.3305], ["O", 0.7974, 0.5661, 0.2661], ["O", 0.0568, 0.9816, 0.8985], ["O", 0.2111, 0.6685, 0.4087], ["P", 0.252, 0.367, 0.9616], ["O", 0.5806, 0.7209, 0.4761], ["O", 0.3852, 0.5504, 0.4146], ["Y", 0.1458, 0.2966, 0.6863], ["P", 0.6741, 0.3855, 0.0246], ["O", 0.8096, 0.1622, 0.261]]}, "structure_after_r2scan": {"lattice_angstrom": [[12.086, -0.012, -0.136], [-0.012, 11.774, -0.397], [-0.136, -0.397, 12.403]], "sites_fractional": [["P", 0.0803, 0.1973, 0.4249], ["O", 0.9443, 0.589, 0.7302], ["O", 0.2167, 0.6476, 0.0266], ["O", 0.7373, 0.4238, 0.9083], ["O", 0.3438, 0.6125, 0.6021], ["P", 0.9329, 0.8427, 0.2249], ["P", 0.4597, 0.4994, 0.9874], ["O", 0.3438, 0.3972, 0.5479], ["O", 0.4296, 0.169, 0.4855], ["O", 0.0131, 0.9455, 0.2257], ["O", 0.5786, 0.1162, 0.357], ["P", 0.527, 0.8212, 0.4363], ["O", 0.5666, 0.9244, 0.7347], ["O", 0.9375, 0.447, 0.5705], ["O", 0.7985, 0.3403, 0.3702], ["O", 0.3006, 0.2005, 0.642], ["O", 0.8476, 0.8947, 0.4441], ["O", 0.5414, 0.6391, 0.2616], ["O", 0.1718, 0.0669, 0.2104], ["P", 0.128, 0.5653, 0.0435], ["O", 0.3763, 0.0785, 0.2982], ["O", 0.4364, 0.2747, 0.3153], ["P", 0.5841, 0.9061, 0.8635], ["P", 0.4496, 0.6458, 0.1851], ["O", 0.4312, 0.7389, 0.1113], ["O", 0.0129, 0.6014, 0.9955], ["O", 0.5439, 0.3993, 0.9779], ["O", 0.2849, 0.0196, 0.5192], ["O", 0.1947, 0.5024, 0.694], ["O", 0.2268, 0.4725, 0.3043], ["P", 0.7018, 0.7098, 0.76], ["Y", 0.9822, 0.7602, 0.6838], ["O", 0.9032, 0.4341, 0.121], ["O", 0.5494, 0.9058, 0.5424], ["O", 0.4483, 0.0588, 0.6469], ["P", 0.9333, 0.465, 0.6919], ["P", 0.4762, 0.9302, 0.6454], ["O", 0.641, 0.7788, 0.8491], ["Y", 0.7309, 0.0095, 0.3485], ["O", 0.1507, 0.4445, 0.9905], ["O", 0.6916, 0.2563, 0.0226], ["O", 0.6591, 0.9896, 0.9143], ["Y", 0.2747, 0.2233, 0.228], ["P", 0.7088, 0.464, 0.7914], ["O", 0.1071, 0.5533, 0.166], ["O", 0.9595, 0.9569, 0.7086], ["P", 0.8141, 0.5136, 0.1488], ["P", 0.2405, 0.62, 0.6905], ["P", 0.8419, 0.2197, 0.3644], ["Y", 0.355, 0.7512, 0.9471], ["O", 0.5196, 0.5197, 0.5518], ["P", 0.1405, 0.897, 0.8656], ["O", 0.4061, 0.8027, 0.4204], ["O", 0.3303, 0.6362, 0.2434], ["Y", 0.2348, 0.8381, 0.501], ["P", 0.4609, 0.1573, 0.3557], ["P", 0.3897, 0.5083, 0.5338], ["O", 0.1647, 0.9528, 0.7508], ["P", 0.1248, 0.992, 0.2897], ["O", 0.6004, 0.8641, 0.3551], ["O", 0.7183, 0.5593, 0.5325], ["O", 0.2239, 0.295, 0.8621], ["O", 0.004, 0.3858, 0.7525], ["O", 0.2963, 0.6687, 0.7928], ["O", 0.7303, 0.5987, 0.8157], ["O", 0.8814, 0.7576, 0.9364], ["O", 0.1652, 0.7059, 0.6365], ["O", 0.4716, 0.8794, 0.9032], ["O", 0.2903, 0.3003, 0.0613], ["O", 0.5985, 0.436, 0.7498], ["O", 0.0746, 0.0625, 0.3912], ["O", 0.0737, 0.2165, 0.5439], ["O", 0.6049, 0.674, 0.6725], ["O", 0.0644, 0.1495, 0.7499], ["P", 0.048, 0.0285, 0.7647], ["O", 0.0221, 0.4866, 0.3315], ["O", 0.4872, 0.6016, 0.9312], ["O", 0.9729, 0.7614, 0.1267], ["O", 0.0423, 0.8451, 0.5112], ["O", 0.4399, 0.5231, 0.1107], ["O", 0.3498, 0.4471, 0.937], ["O", 0.2366, 0.8961, 0.9422], ["O", 0.821, 0.6226, 0.0719], ["O", 0.8131, 0.1481, 0.4573], ["O", 0.9044, 0.6951, 0.4956], ["O", 0.6945, 0.4675, 0.1014], ["O", 0.114, 0.3381, 0.1925], ["O", 0.9763, 0.2436, 0.3655], ["O", 0.1832, 0.2438, 0.3788], ["O", 0.0823, 0.7859, 0.8401], ["P", 0.916, 0.691, 0.0248], ["P", 0.283, 0.5875, 0.3449], ["O", 0.7923, 0.7657, 0.7072], ["O", 0.8167, 0.8782, 0.2185], ["O", 0.9679, 0.772, 0.3231], ["O", 0.806, 0.4252, 0.7207], ["P", 0.1028, 0.451, 0.2484], ["O", 0.3794, 0.8535, 0.6457], ["P", 0.9362, 0.807, 0.4493], ["P", 0.3551, 0.1153, 0.5685], ["Y", 0.8626, 0.5071, 0.4213], ["P", 0.6116, 0.6131, 0.555], ["O", 0.1848, 0.8937, 0.3319], ["O", 0.797, 0.5639, 0.2605], ["O", 0.0545, 0.9985, 0.8928], ["O", 0.2087, 0.6655, 0.4057], ["P", 0.2542, 0.3587, 0.9643], ["O", 0.5792, 0.7041, 0.4776], ["O", 0.3847, 0.5472, 0.4125], ["Y", 0.1555, 0.3055, 0.6904], ["P", 0.6724, 0.3741, 0.006], ["O", 0.8143, 0.1462, 0.2621]]}, "run_times": ["r²SCAN and HSE06 on the channel's crystal in our DFT code (4 atoms): 11 s on 16 vCPUs (Intel Xeon).", "melt, quench and vibrations of the glass with PET-MAD, 6 runs (112 atoms): 2,803 to 3,543 s each on 4 vCPUs (AMD EPYC).", "r²SCAN relaxation of the glass in our DFT code, 6 runs (112 atoms): 217 to 678 s each on 16 vCPUs (AMD EPYC).", "levels of the glass in our DFT code, once with HSE06 and twice with dielectric-dependent PBE0, 6 runs (112 atoms): 293 to 518 s each on 16 vCPUs (AMD EPYC, Intel Xeon).", "melt and quench of the insulator on the channel with PET-MAD, 10 runs (289 atoms): 969 to 1,765 s each on 16 vCPUs (AMD EPYC, Intel Xeon).", "r²SCAN relaxation of the stack in our DFT code, 10 runs (379 atoms): 657 to 1,881 s each on 16 vCPUs (Intel Xeon)."]}